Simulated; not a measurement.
{"formula": "CrI2", "space_group": "Cmc2_1", "property": "magnetic ground state among collinear orders", "method": {"name": "r²SCAN+U+rVV10 (U = 1 eV on Cr)", "program": "dft", "known_error": "On oxides and halides with a U in our tests, it told rightly whether a magnet has a net moment or is an antiferromagnet in 158 of 184, missed measured ordered moments by 0.3 μB on average, and gave an order to 10 of 11 that really have none. Its competing phases and elements may have used any of our builds. Put on one zero, their energies agreed within 0.13 meV per atom in nine of ten, but about one magnetic run in fifty ended in another state."}, "notes": ["The moments are spins alone, and a site's is that within a sphere whose radius is about 0.4 of its atom's shortest bond.", "A label such as I1 counts that element's sites, in the structure's order.", "The values with spin–orbit coupling rest on a further run, with no atom moved and the spins started along c. All the others leave it out.", "In our tests on five chlorides and bromides, the gap in r²SCAN with a U was up to 1.5 eV too narrow."], "caution": "Some of these results are doubtful; see the notes after them.", "values": {"magnetic_order": "antiferromagnetic", "kind_of_order_is_decided_in_this_method": true, "net_moment_μB_per_formula_unit": 0.0, "site_moments_μB": {"Cr": [3.73, -3.73], "I1": [0.08, -0.08], "I2": [0.08, -0.08]}, "with_spin_orbit": {"sizes_of_spin_moments_μB": {"Cr": 3.74}}, "without_it_on_the_same_k_points": {"sizes_of_spin_moments_μB": {"Cr": 3.73}}, "list_of_orders": [{"order": "the ground state's order (spins opposed in none of the Cr–Cr pairs at 3.95 Å, all at 4.27 Å, all at 7.16 Å and none at 7.19 Å)", "energy_meV_per_magnetic_atom": -4.2}, {"order": "spins opposed in none of the Cr–Cr pairs at 3.95 Å, all at 4.27 Å, half at 7.16 Å and half at 7.19 Å", "energy_meV_per_magnetic_atom": -4.1}, {"order": "spins opposed in none of the Cr–Cr pairs at 3.95 Å, all at 4.27 Å, none at 7.16 Å and all at 7.19 Å", "energy_meV_per_magnetic_atom": -4.1}, {"order": "parallel spins", "energy_meV_per_magnetic_atom": 0}, {"order": "spins opposed in all of the Cr–Cr pairs at 3.95 Å, half at 4.27 Å, half at 7.16 Å and none at 7.19 Å", "energy_meV_per_magnetic_atom": 2.7}]}, "structure": {"cell": {"a": 3.945, "b": 7.559, "c": 13.557}, "sites": [["Cr", "4a", 0, 0.1632, 0], ["I", "4a", 0, 0.2065, 0.378], ["I", "4a", 0, 0.4679, 0.6219]], "relaxed_in": "r²SCAN+U+rVV10 (U = 1 eV on Cr)", "starting_structure": "a calculated one from the Materials Project"}, "ground_state": {"method": "r²SCAN+U+rVV10", "program": "dft", "energy_above_hull_meV_per_atom": 0}, "notes_on_the_results": {"notes": ["By their coarse meshes of k-points, the list's energies can be several meV off.", "The crystal's relaxation moved far from the starting structure.", "The lowest calculated mixture of competing phases rests on the fitted energy of Cr, with which that metal's compounds are usually off by 0.1 eV for each of its atoms, and seldom by over 0.3. Alloys and other metal-rich compounds of Cr are left out in r²SCAN+U+rVV10, and one of them might lower the mixture.", "Spins are parallel out to 3.94 Å, and opposed in all of the Cr–Cr pairs at 4.26 Å. The spins form alternating (100) layers, 2.0 Å apart.", "This is the lowest state found from 14 collinear starts. The list's distances and energies, per Cr, are from rougher runs with fewer k-points, on the structure relaxed from parallel spins. With the two compared states relaxed and with the full k-points, this state lies 4.6 meV per Cr below parallel spins. The list leaves out further states, from +1.9 up.", "The electrons with a U may settle in several states, and this is the lowest that a search found in this cell."]}}